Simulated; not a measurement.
{"formula": "SrZn2Al2", "space_group": "P4/mmm", "property": "relaxed structure and formation energy", "method": {"name": "r²SCAN", "program": "dft", "known_error": "On alloys and other crystals with few anions or none in our tests, it missed measured formation enthalpies by 0.05 eV per atom and volumes by 1.5% on average. Its competing phases and elements may have used any of our builds. Put on one zero, their energies agreed within 0.13 meV per atom in nine of ten, but about one magnetic run in fifty ended in another state."}, "notes": ["A learned potential took the relaxation's first steps, and DFT finished it. No distortion of lower symmetry was looked for, except any that an order of spins or orbitals brings, so the crystal may be unstable against one.", "The hull is built from a list of measured and predicted phases of these elements, in the same method. Most of those were relaxed by a learned potential and then loosely by DFT, which in a few left the potential's cell as it was.", "The states at the Fermi level are averaged over about 0.1 eV.", "The formation energy is relative to fcc Sr (ferromagnetic in r²SCAN, unlike the real metal; the moments lower that metal by about 8 meV per Sr atom), hcp Zn and fcc Al."], "structure": {"cell": {"a": 4.204, "c": 5.767}, "sites": [["Sr", "1a", 0, 0, 0], ["Zn", "2h", 0.5, 0.5, 0.2234], ["Al", "2e", 0, 0.5, 0.5]], "relaxed_in": "r²SCAN", "before_relaxation": {"source": "a calculated one from the Alexandria database", "space_group": "P4/mmm", "cell": {"a": 4.231, "c": 5.821}, "sites": [["Sr", "1a", 0, 0, 0], ["Zn", "2h", 0.5, 0.5, 0.2222], ["Al", "2e", 0, 0.5, 0.5]]}}, "values": {"formation_energy_eV_per_atom": -0.295, "energy_above_hull_meV_per_atom": 34, "cohesive_energy_eV_per_atom": 2.68, "band_gap_eV": 0.0, "states_at_fermi_level_per_eV_per_atom": 0.28, "unenhanced_sommerfeld_coefficient_mJ_per_K2_per_mol_of_atoms": 0.67, "density_g_per_cm3": 4.44, "volume_Å3_per_atom": 20.39, "magnetic_order": "none", "dimensions_of_bonding": 3, "is_polar": false, "nearest_neighbours_Å": {"Zn–Zn": 2.58, "Zn–Al": 2.64, "Sr–Zn": 3.24}, "neighbours": {"Sr": "8 Zn at 3.24 Å and 8 Al at 3.57 Å", "Zn": "1 Zn at 2.58 Å, 4 Al at 2.64 Å and 4 Sr at 3.24 Å [1 more Zn at 3.19 Å]", "Al": "4 Zn at 2.64 Å, 4 Al at 2.97 Å and 4 Sr at 3.57 Å"}, "lowest_mixture_of_other_formulas": [{"formula": "SrZnAl3", "space_group": "I4mm", "share_of_atoms": 0.667, "formation_energy_eV_per_atom": -0.316, "structure_is_by_analogy": true}, {"formula": "SrZn5", "space_group": "Pnma", "share_of_atoms": 0.267, "formation_energy_eV_per_atom": -0.26, "structure_is_from": "the Materials Project"}, {"formula": "SrZn2", "space_group": "Imma", "share_of_atoms": 0.067, "formation_energy_eV_per_atom": -0.246, "structure_is_from": "the Materials Project"}], "energy_above_that_mixture_meV_per_atom": 1}, "notes_on_the_results": {"notes": ["The crystal lies 34 meV per atom above another structure of this formula, one built by analogy with a form of CaZn₂Al₂, in space group I4/mmm. That structure has a formation energy of −0.329 eV per atom and 20.4 Å³ per atom, and is listed with 5 atoms in its primitive cell. On its own mesh of k-points, that structure's gap is zero in r²SCAN.", "No lower state came from starting with parallel spins."]}, "run_times": {"relaxation_and_ground_state": ["The learned potential PET-MAD, first guess at the structure, which DFT may not use (5 atoms): 13 s on 4 vCPUs (AMD EPYC).", "r²SCAN single point, 5 runs (5 atoms): from 2 s (294 k-points, light settings) to 4 s (864 k-points) on 4 vCPUs (AMD EPYC), summing to 15 s.", "r²SCAN relaxation, 2 runs (5 atoms, 4 steps): 4 s (392 k-points) and 6 s (864 k-points) on 4 vCPUs (AMD EPYC).", "r²SCAN single point with band energies (5 atoms, 490 k-points, bands at 207 k-points): 4 s on 4 vCPUs (AMD EPYC).", "Together these used 2.8 vCPU-minutes."]}}